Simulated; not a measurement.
{"fragment": "CH2CHCH2", "formula": "C3H5", "face": "Pt(111)", "about": "Part of a network of reactions for the thermal atomic layer deposition of Pt on itself. The slab was cut from the crystal at rev-vdW-DF2's lattice (a = 3.954 Å), and is 6.8 Å thick, with its lowest 50% of atoms held. In rev-vdW-DF2's tests of this slab with Cl, CO and an adatom, a finer k-mesh than the energies' moved an energy of adsorption by up to 0.02 eV (1.5%), a wider cell (where the site was the same) by 0.03 eV (1.7%), and more held layers by 0.04 eV (2.7%), where the percentages are of those energies' mean size.", "method": "Plane-wave PAW DFT. rev-vdW-DF2 made the structures and vibrations, from starts that learned potentials proposed, and r²SCAN+rVV10, optB88-vdW and RPBE are single points on those structures. optB88-vdW is close kin to rev-vdW-DF2, so their agreement shows little, and RPBE has no dispersion, so it binds large fragments too weakly. A star marks what is adsorbed. Each fragment is alone in its cell on a clean face, where a film that grows is crowded and rough. Energies are electronic, with no zero-point energy unless they say so. The slab is Pt76, with its lowest 38 atoms held, in a cell of 1.29 nm² by 22.5 Å, with a dipole correction. Its k-mesh is 2×2 shifted for structures and 3×3 shifted for energies, which are extrapolated from a Gaussian smearing of 0.2 eV. Each energy had a search for lower electronic states. rev-vdW-DF2's also tested for a magnet, and the other methods have spin only where it found one. Free molecules and solids were relaxed in rev-vdW-DF2 too, in cells and meshes of their own, and each method has one cutoff for them and the slab. Atoms count as bonded within 1.22 times the sum of their covalent radii plus 0.1 Å, and hollows of different stacking aren't told apart. Wavenumbers are with the slab held still, so by the reduced mass the stretch of a bond to one of its atoms is too low, by up to about half where that atom is much the lighter.", "search": "The learned potential PET-MAD relaxed 112 starts, which were made by docking it at random sites. It then tried 64 changes to the lowest. Another learned potential relaxed 144 more starts. DFT relaxed 4 of the proposed structures.", "known_errors": ["Against 9 binding energies of H, O and small molecules on Ru, Rh and Ir, derived from measurements, the mean absolute error was 0.33 eV (29% of the mean size) in rev-vdW-DF2, 0.49 (43%) in r²SCAN+rVV10, 0.33 (29%) in optB88-vdW and 0.29 (25%) in RPBE. In rev-vdW-DF2, all of them were too strong. RPBE's error is mostly that of NH₃ and two alkanes, which it binds too weakly or not at all. In rev-vdW-DF2, 7 differences between them of over 0.2 eV (0.61 on average) were 25% off, and 100% had the right sign. So rev-vdW-DF2 missed our pass mark (0.2 eV and 25%, with differences under 50% off and 85% right in sign). Trends between faces are barely tested. No measured case had a halogen, a precursor or a large ligand, or was on Mo or a compound.", "A random 75 early fragments were searched again, about three times as hard and from another seed. In rev-vdW-DF2 that found a state over 0.1 eV lower (3% of a mean formation energy) in 6 of them, by at most 0.8 eV. The larger ones among them had had about 50 to 65 starts on PET-MAD, where later ones have 112."], "first_starts_that_became_something_else_on_PET-MAD": {"cyclo[CH2CH2CH]*": 1}, "formation_energy_eV": {"reaction": "3 CH4(g) → CH2CHCH2* + 3.5 H2(g)", "rev-vdW-DF2": 1.63, "r²SCAN+rVV10": 1.69, "optB88-vdW": 1.66, "RPBE": 2.93, "range": "1.30 eV, 66% of their mean size (0.06 eV without RPBE)", "signs": "agree"}, "in_rev-vdW-DF2": {"bonded": "C to 1 Pt (×3)", "bonds_to_the_slab_Å": {"C1–Pt(s)": [2.1], "C4–Pt(s)": [2.2], "C6–Pt(s)": [2.1]}, "own_bonds_Å": {"C1–H2": 1.1, "C1–H3": 1.1, "C1–C4": 1.48, "C4–H5": 1.1, "C4–C6": 1.48, "C6–H7": 1.1, "C6–H8": 1.1}, "bader_charge_e": 0.08, "bader_charges_e": {"C1": -0.05, "H2": 0.04, "H3": 0.04, "C4": -0.04, "H5": 0.07, "C6": -0.05, "H7": 0.04, "H8": 0.04}, "work_function_eV": {"clean": 5.95, "with_it": 5.31}, "d_band_centre_of_the_bonded_atoms_when_clean_eV": -2.18, "largest_move_of_a_slab_atom_Å": 0.18, "wavenumbers_cm-1": "135 149 185 397 440 485 537 713 756 809 907 975 1015 1037 1053 1152 1284 1395 1419 2947 2952 2956 3038 3040", "poses_and_their_eV_above_it_on_the_structures_mesh": [["C to 1 Pt (×3)", 0.0], ["C to 1 Pt (×3)", 0.02]], "structure_Å": "C1 0.00 0.00 2.14; H2 -0.96 -0.21 2.64; H3 0.44 0.95 2.48; C4 0.94 -1.14 2.12; H5 1.89 -1.03 2.67; C6 0.29 -2.47 2.14; H7 -0.70 -2.49 2.64; H8 0.93 -3.30 2.48; Pt(s) -0.56 0.15 0.12; Pt(s) 1.95 -1.03 0.17; Pt(s) -0.22 -2.76 0.13"}, "run_times": ["a search for a fragment's poses with the learned potential PET-MAD (84 atoms): 366 s on 16 vCPUs (Intel Xeon).", "relaxations with a learned potential, and not DFT (84 atoms): 5 s on one shared H100.", "rev-vdW-DF2 relaxation of a slab, 5 runs (76 to 84 atoms): 85 to 152 s each on 16 vCPUs (AMD EPYC, Intel Xeon).", "rev-vdW-DF2 single point on a slab, with a search for lower electronic states, 3 runs (76 to 84 atoms): 46 to 482 s each on 16 vCPUs (AMD EPYC, Intel Xeon).", "r²SCAN+rVV10 single point on a slab, with a search for lower electronic states, 2 runs (76 to 84 atoms): 184 to 208 s each on 16 vCPUs (AMD EPYC).", "optB88-vdW single point on a slab, with a search for lower electronic states, 2 runs (76 to 84 atoms): 71 to 178 s each on 16 vCPUs (AMD EPYC, Intel Xeon).", "RPBE single point on a slab, with a search for lower electronic states, 2 runs (76 to 84 atoms): 78 to 122 s each on 16 vCPUs (AMD EPYC).", "rev-vdW-DF2 force constants of an adsorbate by finite differences in the DFT code, 2 runs (84 atoms): 687 to 1,021 s each on 16 vCPUs (AMD EPYC, Intel Xeon)."]}